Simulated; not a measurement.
{"formula": "RhGeTe", "space_group": "Pbca", "property": "band gap under pressure", "method": {"name": "r²SCAN, from cells of slightly less and more volume with the shape and atoms relaxed, at 0 K", "program": "dft", "known_error": "In our tests of r²SCAN on nine mostly stiff crystals without moments, the gap's dE/d ln V was on average 1.0 eV from the measured one and its dE/dP 7 meV per GPa, though a soft crystal's error per GPa can be many times that."}, "notes": ["The slopes leave out spin–orbit coupling, which can change them."], "caution": "Some of these results are doubtful; see the notes after them.", "structure": {"cell": {"a": 6.39, "b": 6.423, "c": 11.611}, "sites": [["Rh", "8c", 0.0035, 0.1126, 0.1105], ["Ge", "8c", 0.1549, 0.7322, 0.5699], ["Te", "8c", 0.1161, 0.5022, 0.8261]], "relaxed_in": "r²SCAN", "starting_structure": "a calculated one from the Materials Project"}, "values": {"gap_slope_with_pressure_meV_per_GPa": 0.6, "gap_slope_with_log_volume_eV": -0.08, "least_direct_gap_slope_with_log_volume_eV": 0.8, "hydrostatic_bulk_modulus_GPa": 118}, "ground_state": {"method": "r²SCAN", "program": "dft", "energy_above_hull_meV_per_atom": 0, "band_gap_eV": 0.36, "band_gap_with_spin_orbit_eV": 0.35, "magnetic_order": "none"}, "notes_on_the_results": {"notes": ["With 1% less and more volume (steps of 0.01 in ln V), and the shape and atoms relaxed, the pressure changes by +1.21 and −1.15 GPa, which is a bulk modulus of 118 GPa. Each 1% of volume changes a by 0.28%, b by 0.31% and c by 0.41%.", "The r²SCAN gap changes by +1 meV when squeezed and by −1 meV when stretched, so dE/d ln V is −0.08 eV and dE/dP is 0.6 meV per GPa.", "The least direct gap changes by −8 meV when squeezed and by +8 meV when stretched, so its dE/d ln V is 0.80 eV and its dE/dP is −6.8 meV per GPa.", "A slope of under 1 eV in the volume is within the method's error, so even its sign is unsure.", "The remaining notes are on the crystal's structure and ground state.", "The ground state's band edges weren't searched for again with spin–orbit coupling, so its gap with that may be too wide.", "In r²SCAN, a gap as narrow as this crystal's is often half the real one, or less."]}, "run_times": {"this_property": ["r²SCAN relaxation in a fixed cell, 6 runs (24 atoms, 90 k-points): from 18 s (1 step) to 46 s (6 steps) on 16 vCPUs (AMD EPYC), summing to 3.2 min.", "r²SCAN single point with band energies, 3 runs (24 atoms, 48 k-points, bands at 30 k-points): 17 to 18 s each on 16 vCPUs (AMD EPYC), summing to 52 s.", "Together these used 66 vCPU-minutes."]}}